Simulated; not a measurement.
{"material": "amorphous Ti₈₈Y₁₂ oxide", "nominal_atomic_percent": {"O": 65.99, "Ti": 29.93, "Y": 4.08}, "how_its_cells_were_made": "The learned potential PET-MAD-S 1.6 cooled 6 melts of about 100 atoms (starting temperature 2900 to 3200 K) at 65 to 71 K/ps, with its pressure corrected to DFT's, to 45% of their starting temperature, and then to 300 K in a few ps. VASP, in r²SCAN+rVV10 without spin, then relaxed each glass's atoms and volume at 0 K. Springs kept the hot anions from pairing. So fast a quench leaves more disorder than a real glass has, and the composition may really crystallise or unmix.", "cell": "Number 3 of 5. One cell's values scatter about the glass's.", "atoms_in_the_cell": {"O": 66, "Ti": 30, "Y": 4}, "structure": {"method": "A learned potential's quench, last relaxed in r²SCAN+rVV10 by our DFT code.", "cubic_cell_side_angstrom": 10.5, "positions_angstrom": {"O": [[1.83, 3.0, 1.62], [2.96, 3.33, 10.04], [5.59, 4.43, 4.63], [4.07, 1.24, 8.12], [3.89, 2.69, 5.6], [0.27, 4.99, 2.64], [9.81, 6.8, 0.42], [4.16, 8.42, 5.61], [1.04, 7.67, 2.29], [4.01, 10.02, 3.41], [10.47, 1.77, 0.76], [0.15, 4.41, 10.46], [2.47, 9.23, 7.82], [2.28, 1.82, 3.77], [5.25, 7.96, 8.03], [7.36, 6.1, 1.68], [10.47, 0.0, 2.9], [10.46, 9.72, 0.22], [4.18, 9.46, 10.1], [1.51, 7.24, 6.21], [10.39, 2.54, 3.37], [5.45, 0.45, 5.96], [3.66, 5.66, 5.7], [2.47, 5.49, 0.67], [1.92, 8.29, 10.08], [3.52, 7.35, 3.3], [2.81, 0.34, 5.85], [8.75, 8.04, 2.83], [0.34, 3.05, 8.41], [7.72, 0.95, 6.86], [10.32, 8.65, 7.98], [9.81, 7.55, 5.06], [8.44, 3.53, 7.75], [4.65, 2.63, 1.56], [8.68, 6.3, 8.34], [0.04, 1.42, 6.27], [1.35, 9.21, 4.57], [5.98, 2.98, 7.21], [6.41, 10.24, 8.92], [6.7, 9.18, 4.32], [7.94, 9.39, 0.62], [0.28, 5.58, 7.57], [5.42, 8.13, 1.61], [5.74, 0.36, 1.04], [1.66, 1.0, 9.26], [7.79, 7.66, 6.5], [7.15, 3.56, 2.48], [5.25, 4.76, 9.99], [4.93, 5.29, 2.12], [6.12, 2.23, 9.54], [2.94, 4.51, 3.31], [6.87, 7.4, 10.02], [8.11, 4.21, 10.08], [1.38, 4.07, 5.55], [6.08, 5.4, 7.6], [8.08, 1.5, 1.45], [4.14, 6.9, 10.27], [2.48, 0.29, 1.33], [9.14, 0.92, 9.08], [2.8, 6.45, 8.29], [5.95, 6.85, 4.04], [8.18, 5.73, 4.29], [8.26, 1.81, 4.48], [5.9, 1.3, 3.74], [3.26, 4.16, 7.68], [8.93, 9.96, 4.9]], "Ti": [[9.09, 0.38, 0.29], [9.19, 1.84, 7.52], [2.01, 5.59, 6.74], [1.3, 3.66, 3.8], [6.33, 1.83, 2.08], [6.83, 6.97, 7.98], [9.56, 4.65, 8.84], [0.99, 9.54, 9.22], [7.92, 7.59, 4.6], [1.31, 1.22, 2.26], [5.64, 6.49, 0.79], [0.78, 6.05, 1.29], [3.46, 3.99, 1.55], [3.98, 1.03, 4.65], [1.12, 2.69, 10.08], [9.84, 0.99, 4.54], [9.88, 7.23, 7.01], [0.02, 8.62, 3.55], [6.66, 3.79, 8.93], [7.17, 0.43, 5.06], [3.64, 8.14, 8.83], [4.97, 8.57, 3.98], [4.18, 5.83, 3.95], [3.52, 5.13, 9.42], [6.81, 5.12, 3.37], [5.81, 1.09, 7.73], [2.49, 8.93, 5.97], [6.12, 9.4, 10.46], [4.82, 4.1, 6.31], [8.35, 7.57, 1.06]], "Y": [[3.08, 8.65, 1.49], [4.0, 1.22, 10.31], [2.2, 2.09, 7.11], [9.17, 3.51, 1.59]]}}, "density": {"method": "The volume that VASP's r²SCAN+rVV10 gave after the learned potential's quench.", "known_error": "It was 4% from the measured density (root mean square) in 45 oxide glasses and dense films.", "g_per_cm3": 4.08}, "thermal_conductivity": {"method": "Calculated by the harmonic theory of Allen and Feldman, in r²SCAN+rVV10 without spin, by our plane-wave PAW DFT code. That relaxed the cell's atoms again at its volume, to 0.003 eV/Å, and found its force constants by perturbation theory, at 500 eV and Γ. They were interpolated to 4×4×4 wavevectors, with the long-ranged forces of the Born charges. A mode's diffusivity sums its couplings to the others by the heat flux, and we gave that sum's delta function a Gaussian's standard deviation of 1.2 meV, which is four spacings of the lower half of the modes. The modes have Bose–Einstein statistics, and the structure is frozen at every temperature. Anharmonicity, the long free paths of sound waves, any electrons' heat and a film's interfaces are left out.", "known_error": "It usually reads low, and it failed its check on films. For about 55 bulk oxide glasses at room temperature, it gave a median 0.8 of the measured value, and 0.65 to 1.1 for eight in ten. About a quarter of those were measured as diffusivities, which we multiplied by our own heat capacities. For 19 oxide and nitride films the median was 0.8 too, but that range was 0.5 to 1.6, and it predicted the changes between one laboratory's films no better than assuming none. In–Zn and In–Ga–Zn oxides read 0.45 to 0.75, and no oxide of Hf or Zr could be checked. Other temperatures are nearly unchecked, and the cold values can be much lower still, as Si₃N₄'s was at 100 K.", "at_300_k_w_per_m_k": 1.17, "along_x_y_and_z_at_300_k_w_per_m_k": [1.18, 1.18, 1.15], "by_temperature_w_per_m_k": {"100 K": 0.514, "150 K": 0.766, "200 K": 0.95, "250 K": 1.08, "300 K": 1.17, "400 K": 1.29, "500 K": 1.36, "600 K": 1.4}}, "dielectric_response": {"method": "Perturbation theory in r²SCAN+rVV10 by our DFT code, on a shifted 2×2×2 mesh, with the ions' part from the harmonic modes at Γ. One soft mode can dominate that part in a cell.", "known_error": "These weren't themselves checked against measurements. In 356 oxide cells both constants were a median 2% above those of a method in VASP, whose static constant erred by about 25% against measured oxides. That one was 1.6 to 1.8 times too high for five of nine films with much La or Zr, and only 0.4 to 0.6 of the four highest measured constants, those of Nb₂O₅, SrTa₂O₆, LaLuO₃ and a bismuth borate.", "electronic_dielectric_constant": 5.37, "static_dielectric_constant": 30.4, "mean_born_charges_e": {"O": -2.64, "Ti": 5.26, "Y": 4.13}}, "notes_on_the_results": {"remarks": ["One melt gave no relaxation. The relaxation stalled."]}, "run_times": ["r²SCAN+rVV10 relaxation, perturbation theory with a field and Allen–Feldman sums in our DFT code (100 atoms): 389 s on 16 vCPUs (AMD EPYC)."]}